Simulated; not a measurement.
{"formula": "PtCu3Au", "space_group": "C2/c", "property": "Mössbauer parameters", "of": {"nucleus": "197Au"}, "method": {"name": "r²SCAN", "program": "dft", "known_error": "Those of linear gold(I) were 11 to 38% too small, and those of square-planar gold(III) up to 1.9 mm/s off, most of all where the measured one is near zero."}, "notes": ["Spin–orbit coupling is left out, which can move the gradients at and beside Pt and Au. In our tests it moved some heavy elements' by next to nothing, and Bi's in Bi₂Se₃ by over half."], "values": {"sites": {"Au": {"isomer_shift_mm_per_s": null, "quadrupole_splitting_mm_per_s": -1.56, "Vzz_1e21_V_per_m2": -13.4, "asymmetry": 0.79, "Vzz_axis": "towards a neighbouring Pt"}}}, "structure": {"cell": {"a": 4.513, "b": 13.676, "c": 4.52, "beta": 104.29}, "sites": [["Pt", "4e", 0, 0.145, 0.25], ["Cu", "4e", 0, 0.5466, 0.25], ["Cu", "4e", 0, 0.7501, 0.25], ["Cu", "4e", 0, 0.9548, 0.25], ["Au", "4e", 0, 0.3527, 0.25]], "relaxed_in": "r²SCAN", "starting_structure": "a calculated one from the Alexandria database"}, "ground_state": {"method": "r²SCAN", "program": "dft", "energy_above_hull_meV_per_atom": 22, "magnetic_order": "none"}, "notes_on_the_results": {"notes": ["The parameters are for atoms at rest. Velocities are for the γ ray of 77.3 keV. The splitting has the sign of eQVzz, for the ground level's tabulated quadrupole moment Q of +547 mb (Stone, IAEA, INDC(NDS)-0833, 2021).", "At Au the isomer shift comes out as +1.80 mm/s.", "By Löwdin's projections in the DFT code, Au's d orbitals hold 9.73 electrons, and dxy + dx²−y² − (dxz + dyz)/2 − dz² is +0.03, with z along the axis of Vzz. These counts move charge from anions to cations, so they compare only between sites with like neighbours, and to about 0.03 electron. A positive imbalance makes Vzz more positive, but uneven p orbitals, which aren't counted, often outweigh it.", "The isomer shift is against a source in Pt, from the density at the nucleus by a straight line that is fitted to the measured shifts of 12 sites. It misses those by nearly a fifth of their range, so the shift isn't given as a value."]}, "run_times": {"this_property": ["r²SCAN single point with electric field gradients (10 atoms, 3,240 k-points): 2.0 min on 16 vCPUs (Intel Xeon).", "r²SCAN single point with electric field gradients on a coarser k-mesh as a check (10 atoms, 1,600 k-points): 76 s on 16 vCPUs (Intel Xeon).", "r²SCAN single point (10 atoms, 675 k-points): 25 s on 16 vCPUs (AMD EPYC).", "Together these used 59 vCPU-minutes."]}}